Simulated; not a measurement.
{"formula": "Mg4Rh2In5", "space_group": "P2/m", "property": "relaxed structure and formation energy", "method": {"name": "r²SCAN", "program": "dft", "known_error": "On alloys and other crystals with few anions or none in our tests, it missed measured formation enthalpies by 0.05 eV per atom and volumes by 1.5% on average. Its competing phases and elements may have used any of our builds. Put on one zero, their energies agreed within 0.13 meV per atom in nine of ten, but about one magnetic run in fifty ended in another state."}, "notes": ["A learned potential took the relaxation's first steps, and DFT finished it. No distortion of lower symmetry was looked for, except any that an order of spins or orbitals brings, so the crystal may be unstable against one.", "The hull is built from a list of measured and predicted phases of these elements, in the same method. Most of those were relaxed by a learned potential and then loosely by DFT, which in a few left the potential's cell as it was.", "In our tests the cohesive energies of 22 transition metals missed by 0.4 eV per atom on average, and a compound carries its elements' errors in proportion.", "The states at the Fermi level are averaged over about 0.1 eV.", "A label such as Mg1 counts that element's sites, in the structure's order.", "The formation energy is relative to hcp Mg, fcc Rh and tetragonal In.", "Our list of phases has no other structure of this formula, so none was compared."], "structure": {"cell": {"a": 7.524, "b": 3.148, "c": 9.628, "beta": 93.36}, "sites": [["Mg", "2m", 0.3107, 0, 0.1391], ["Mg", "2m", 0.3091, 0, 0.5553], ["Rh", "2n", 0.4162, 0.5, 0.3502], ["In", "1b", 0, 0.5, 0], ["In", "2n", 0.0508, 0.5, 0.3361], ["In", "2n", 0.3354, 0.5, 0.841]], "relaxed_in": "r²SCAN", "before_relaxation": {"source": "a calculated one from the Alexandria database", "space_group": "P2/m", "cell": {"a": 7.623, "b": 3.163, "c": 9.721, "beta": 92.32}, "sites": [["Mg", "2m", 0.3066, 0, 0.1426], ["Mg", "2m", 0.3109, 0, 0.559], ["Rh", "2n", 0.415, 0.5, 0.3517], ["In", "1b", 0, 0.5, 0], ["In", "2n", 0.0497, 0.5, 0.3365], ["In", "2n", 0.3419, 0.5, 0.8473]]}}, "values": {"formation_energy_eV_per_atom": -0.282, "energy_above_hull_meV_per_atom": 71, "cohesive_energy_eV_per_atom": 2.98, "band_gap_eV": 0.0, "states_at_fermi_level_per_eV_per_atom": 0.4, "unenhanced_sommerfeld_coefficient_mJ_per_K2_per_mol_of_atoms": 0.94, "density_g_per_cm3": 6.4, "volume_Å3_per_atom": 20.7, "magnetic_order": "none", "dimensions_of_bonding": 3, "is_polar": false, "nearest_neighbours_Å": {"Mg–Rh": 2.65, "Rh–In": 2.7, "In–In": 3.03}, "neighbours": {"Mg1": "2 Rh at 2.65 Å (73° apart), 8 In at 3.06 to 3.29 Å and 2 Mg at 3.15 Å", "Mg2": "4 Rh (2 at 2.69 and 2 at 2.71 Å), 3 Mg (1 at 3.12 and 2 at 3.15 Å) and 6 In (2 at 3.17, 2 at 3.20 and 2 at 3.35 Å)", "Rh": "6 Mg (2 at 2.65, 2 at 2.69 and 2 at 2.71 Å), 2 In at 2.70 and 2.74 Å and 3 Rh (1 at 3.08 and 2 at 3.15 Å)", "In1": "6 In (2 at 3.03, 2 at 3.15 and 2 at 3.24 Å) and 4 Mg at 3.06 Å", "In2": "1 Rh at 2.74 Å, 5 In at 3.15 to 3.29 Å and 6 Mg (2 at 3.20, 2 at 3.21 and 2 at 3.35 Å)", "In3": "1 Rh at 2.70 Å, 4 In (1 at 3.03, 2 at 3.15 and 1 at 3.28 Å) and 6 Mg (2 at 3.09, 2 at 3.17 and 2 at 3.29 Å)"}, "lowest_mixture_of_other_formulas": [{"formula": "Mg2RhIn3", "space_group": "Pmma", "share_of_atoms": 0.818, "formation_energy_eV_per_atom": -0.337, "structure_is_by_analogy": true}, {"formula": "Mg3RhIn", "space_group": "Cmcm", "share_of_atoms": 0.114, "formation_energy_eV_per_atom": -0.377, "structure_is_by_analogy": true}, {"formula": "MgRhIn", "space_group": "P4_2/mmc", "share_of_atoms": 0.068, "formation_energy_eV_per_atom": -0.513, "structure_is_from": "Alexandria"}], "energy_above_that_mixture_meV_per_atom": 71}, "notes_on_the_results": {"notes": ["No lower state came from starting with parallel or opposed spins."]}, "run_times": {"relaxation_and_ground_state": ["The learned potential PET-MAD, first guess at the structure, which DFT may not use (11 atoms): 15 s on 4 vCPUs (AMD EPYC).", "r²SCAN single point, 4 runs (11 atoms): from 21 s (48 k-points, spin-polarised) to 31 s (144 k-points, light settings) on 4 vCPUs (Intel Xeon), summing to 1.7 min.", "r²SCAN single point, 8 runs: from 11 s (11 atoms, 144 k-points, spin-polarised, light settings) to 21 s (22 atoms, 72 k-points, spin-polarised, light settings) on 16 vCPUs (Intel Xeon), summing to 2.4 min.", "r²SCAN relaxation, 2 runs (11 atoms): 13 s (168 k-points, 6 steps) and 30 s (400 k-points, 4 steps) on 16 vCPUs (Intel Xeon).", "r²SCAN single point with band energies (11 atoms, 192 k-points, bands at 284 k-points): 20 s on 16 vCPUs (Intel Xeon).", "Together these used 62 vCPU-minutes."]}}